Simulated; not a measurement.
{"formula": "Pb4TiO6", "space_group": "Cc", "property": "refractive index and optical absorption", "method": {"name": "r²SCAN by independent particles, moved to HSE06's gap, without excitons, local fields, phonons or spin–orbit coupling", "program": "dft", "known_error": "In our tests on 54 crystals with direct gaps over 1.2 eV, it missed the refractive index measured below the gap by 3% on average, while Abbe numbers were about a quarter too high, and absorption near the edge was often only half the measured."}, "notes": ["If p, d or f levels of Pb form a band edge, spin–orbit coupling mixes them, which can brighten a weak or forbidden transition, though not one that parity forbids, and can shrink the spread between polarisations.", "The onsets share the error of HSE06's gap. In our tests on 25 oxides of early transition metals to which it gave 2 to 4 eV, HSE06 missed the measured gap, mostly an edge of absorption, by 0.4 eV on average, and was usually too wide.", "Coordinates of k are in the reciprocal axes of the conventional cell.", "The remaining notes are on the crystal's structure and ground state.", "The gap in r²SCAN is typically 20 to 30% too narrow, by our tests.", "With spin–orbit coupling a gap in r²SCAN is usually too narrow, so it needn't be nearer the real one than the gap without."], "caution": "Some of these results are doubtful; see the notes after them.", "structure": {"cell": {"a": 10.352, "b": 6.682, "c": 12.624, "beta": 106.59}, "sites": [["Pb", "4a", 0, 0.1479, 0], ["Pb", "4a", 0.0874, 0.3213, 0.3083], ["Pb", "4a", 0.2332, 0.2401, 0.6434], ["Pb", "4a", 0.3548, 0.1633, 0.9696], ["Ti", "4a", 0.3621, 0.2651, 0.2277], ["O", "4a", 0.0042, 0.3694, 0.8143], ["O", "4a", 0.073, 0.2791, 0.4838], ["O", "4a", 0.2187, 0.1066, 0.1679], ["O", "4a", 0.3084, 0.4192, 0.329], ["O", "4a", 0.3952, 0.4001, 0.1093], ["O", "4a", 0.3936, 0.1208, 0.5697]], "relaxed_in": "r²SCAN", "starting_structure": "a calculated one from the Alexandria database"}, "values": {"refractive_index_at_long_wavelengths": 2.25, "electronic_permittivity": 5.08, "refractive_index_at_589_nm": 2.37, "refractive_index_at_589_nm_by_polarisation": {"along b": 2.29, "at 30° from c": 2.38, "at 46° from a": 2.42}, "birefringence_at_long_wavelengths": 0.095, "birefringence_at_589_nm": 0.129, "abbe_number": 14, "onset_of_direct_absorption_at_1_per_μm_eV": 3.4, "onset_above_band_gap_eV": 0.09, "onset_of_direct_absorption_at_10_per_μm_eV": 3.75, "direct_absorption_at_589_nm_per_μm": 0, "efficiency_of_an_ideal_solar_cell_0.5_μm_thick_by_direct_absorption_percent": 1.5}, "ground_state": {"method": "r²SCAN", "program": "dft", "energy_above_hull_meV_per_atom": 101, "magnetic_order": "none"}, "notes_on_the_results": {"notes": ["Every transition is moved up by 0.54 eV, which makes the least direct gap 3.37 eV, as in HSE06. The band gap in HSE06 is 3.31 eV, and without phonons nothing is absorbed between the two.", "The transition across r²SCAN's least direct gap, at a point near k = (0.61, 0.45, −0.55), is weak: its Kane energy 2|p|²/m is 0.21 eV, as a mean over polarisations. The first transition at that point whose mean Kane energy is 1 eV or more lies 1.16 eV higher.", "Some polarisation reaches 1 per μm at 3.37 eV, and at 3.65 eV all of them do, a spread of 0.27 eV. The first polarisation lies along a and the last along b, 90° apart.", "Up to 10 eV, the mean ε₂, smoothed, has a peak of 7.5 at 6.4 eV.", "Spin–orbit coupling, which is left out, narrows the least direct gap by 0.25 eV, and may move the onsets by as much."]}, "run_times": {"this_property": ["HSE06 single point with band energies (22 atoms, 30 k-points, bands at 7 k-points): 74 s on 16 vCPUs (AMD EPYC).", "r²SCAN single point with independent-particle optics, 2 runs (22 atoms, 42 k-points): 67 s (1 k-point for the optics, 49 empty bands) and 13 min (92 empty bands) on 4 vCPUs (AMD EPYC).", "Together these used 74 vCPU-minutes."]}}